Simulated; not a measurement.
{"material": "amorphous Sc₀.₉Lu₀.₁O₁.₅ on monolayer WS₂", "family": "amorphous insulators on monolayer channels", "design": {"channel": "WS2", "host": "Sc", "guest": "Lu", "share": 0.1, "nitrogen": 0}, "what": "one periodic stack of amorphous Sc₀.₉Lu₀.₁O₁.₅ and monolayer WS₂, with two interfaces", "formula": "Lu5Sc43W12H8O76S24", "method": "A stack is periodic, with one perfect trigonal prismatic sheet of 12 formula units between the two faces of a film of the insulator. The film was melted and quenched alone by the learned potential PET-MAD, with every mass set to 25 u, and four hydrogens on each face, which extra anions balance (two H₂O in an oxide). Restraints kept it within 21 Å, the anions apart, and each hydrogen on an anion near its face. That potential, with D3's dispersion, laid the sheet on the film and set the stack's height. Then r²SCAN+rVV10 relaxed its atoms for up to about eight steps at Γ, and r²SCAN at one other k-point lined up the sheet and the film's middle by the potentials at their atoms. The insulator's edges are medians over 6 cells of the glass alone, which PET-MAD quenched and r²SCAN relaxed. They are from PBE0 with 1/ε∞ of exact exchange, in one snapshot of PET-MAD's zero-point and 300 K vibrations. The sheet is cut from the 2H crystal, as r²SCAN+rVV10 relaxes that. Its edges are the free sheet's in HSE06, each moved as spin–orbit coupling moves r²SCAN's. The code is our DFT code, but for the crystal, the spin–orbit shifts and the glass's ε∞, which are VASP's.", "check_against_measurements": {"summary": "This method failed its check, against 20 barriers for holes by photoemission on MoS₂ and WS₂ of one or more layers. A change of insulator was 1.31 eV off (root mean square), where 0.5 was allowed and predicting no change gives 1.28. The values were 1.0 eV off, and the worst, one each of TiO₂ and ZnO, 2.5 eV. Three changes of channel on silica were 0.95 eV off, against 0.57. Six conduction edges by internal photoemission were from 0.4 eV too low to 1.4 eV too high. These figures are from before hydrogen was tethered to the anions in the melt. The channel's gap, which the barrier for electrons subtracts, is unchecked, as are the density, the permittivity and the bonds.", "properties": {}}, "caveats": ["The barriers rest on the dipoles of the film's faces, which the potential and the assumed amount of hydrogen set, and the standard errors leave that out. The potential feels no long-range field, and nothing keeps a film unpolarised. So a stack's barriers are for the film's middle, between faces whose own can differ by 2 eV. An insulator that is grown on a sheet may meet it quite differently, and its screening of the sheet's gap isn't included.", "A stack has a gap if r²SCAN gives it over 0.3 eV at its one k-point. The others are averaged in, and the mean is unsound if they are the majority.", "By our own rule, a cell is partly crystallised if its cations' strongest Bragg peak is over half a perfect crystal's. Glassy ones have 0.15 to 0.4 of it, and some lie between.", "The hybrid's gaps of these glasses can miss those of real films by about 2 eV either way. Silica's is 9.9 eV against a measured 8.9 (Afanas'ev and Stesmans, 2000).", "The quick quench leaves defects in some films, such as molecules of water, or silicon with under four anions."], "this_stack": {"electron_barrier_ev": 2.03, "hole_barrier_ev": 1.772, "r2scan_gap_at_one_k_point_ev": 2.353}, "mean_of_all_stacks": {"electron_barrier_ev": 2.48, "hole_barrier_ev": 1.322, "percent_with_a_gap": 93.75}, "partly_crystallised": false, "strongest_bragg_peak_of_the_cations": 0.273, "closest_pair_across_without_hydrogen": {"atoms": "S–O", "angstrom": 2.81}, "hydrogens_on_no_anion": 0, "oxygens_with_two_or_more_hydrogens": 0, "quench_ps": 14.1, "structure_from_learned_potential": {"lattice_angstrom": [[10.97, 0.0, 0.0], [-5.485, 9.5, 0.0], [0.0, 0.0, 26.499]], "sites_fractional": [["W", 0.1706, 0.6752, 0.0567], ["S", 0.8371, 0.3422, 0.9978], ["S", 0.8384, 0.3434, 0.1157], ["W", 0.338, 0.0092, 0.0566], ["S", 0.0049, 0.676, 0.9975], ["S", 0.0044, 0.6774, 0.1153], ["W", 0.1704, 0.1768, 0.0563], ["S", 0.837, 0.8425, 0.9968], ["S", 0.8378, 0.8428, 0.115], ["W", 0.3374, 0.5093, 0.0566], ["S", 0.0044, 0.1761, 0.9972], ["S", 0.004, 0.1758, 0.1153], ["W", 0.5033, 0.8416, 0.0572], ["S", 0.1713, 0.5095, 0.9975], ["S", 0.1707, 0.5091, 0.1156], ["W", 0.5044, 0.3428, 0.0571], ["S", 0.1717, 0.01, 0.9976], ["S", 0.1705, 0.0094, 0.1145], ["W", 0.6711, 0.6764, 0.0563], ["S", 0.339, 0.3431, 0.9978], ["S", 0.3371, 0.3427, 0.1156], ["W", 0.8384, 0.0094, 0.0563], ["S", 0.5039, 0.6766, 0.9979], ["S", 0.5049, 0.6758, 0.1156], ["W", 0.6715, 0.1773, 0.0572], ["S", 0.3375, 0.8417, 0.9984], ["S", 0.3367, 0.8425, 0.1158], ["W", 0.8382, 0.5094, 0.0567], ["S", 0.5052, 0.1771, 0.9986], ["S", 0.5037, 0.1758, 0.1159], ["W", 0.0033, 0.8424, 0.0559], ["S", 0.671, 0.5083, 0.9982], ["S", 0.6716, 0.5107, 0.1155], ["W", 0.0044, 0.3424, 0.0565], ["S", 0.6695, 0.0097, 0.9987], ["S", 0.6714, 0.0094, 0.1155], ["Sc", 0.303, 0.8234, 0.5869], ["O", 0.3609, 0.0089, 0.6334], ["Sc", 0.9735, 0.4862, 0.4453], ["O", 0.8058, 0.0193, 0.5386], ["O", 0.9995, 0.3014, 0.7873], ["O", 0.9461, 0.3606, 0.384], ["Sc", 0.0366, 0.7567, 0.6819], ["O", 0.3905, 0.3386, 0.6665], ["O", 0.6627, 0.1505, 0.6362], ["O", 0.1749, 0.114, 0.6344], ["Sc", 0.7085, 0.3364, 0.6782], ["Sc", 0.0815, 0.5047, 0.5991], ["Sc", 0.8231, 0.8525, 0.5804], ["O", 0.3063, 0.8201, 0.437], ["Sc", 0.456, 0.4401, 0.7364], ["O", 0.5833, 0.7073, 0.7915], ["Sc", 0.5873, 0.3536, 0.4297], ["Sc", 0.0901, 0.3114, 0.4114], ["Sc", 0.3726, 0.6719, 0.795], ["Sc", 0.2043, 0.3112, 0.6318], ["O", 0.5601, 0.0488, 0.4443], ["Sc", 0.5586, 0.4951, 0.6312], ["Sc", 0.7554, 0.2061, 0.4032], ["O", 0.2608, 0.6403, 0.5478], ["O", 0.4724, 0.7152, 0.3982], ["O", 0.6665, 0.1445, 0.8237], ["O", 0.9818, 0.6334, 0.7414], ["O", 0.8598, 0.7941, 0.7188], ["Sc", 0.9948, 0.994, 0.6761], ["O", 0.7619, 0.3671, 0.4542], ["Sc", 0.2775, 0.1002, 0.8753], ["Sc", 0.8109, 0.1309, 0.7852], ["Sc", 0.6194, 0.9845, 0.5079], ["Lu", 0.7516, 0.4427, 0.5343], ["O", 0.4512, 0.971, 0.5396], ["Sc", 0.7762, 0.6192, 0.3483], ["O", 0.3923, 0.1927, 0.4369], ["O", 0.175, 0.8473, 0.5357], ["O", 0.7942, 0.8562, 0.4478], ["O", 0.0409, 0.9073, 0.2271], ["Sc", 0.3515, 0.3247, 0.5058], ["O", 0.8881, 0.1943, 0.4611], ["O", 0.8116, 0.9543, 0.6433], ["Sc", 0.2068, 0.1291, 0.3987], ["Sc", 0.0089, 0.7913, 0.4907], ["O", 0.3172, 0.8007, 0.8325], ["Sc", 0.3469, 0.0062, 0.4783], ["O", 0.6327, 0.6706, 0.585], ["Sc", 0.1475, 0.8134, 0.3838], ["Sc", 0.8866, 0.2438, 0.5337], ["O", 0.9839, 0.8454, 0.6224], ["O", 0.8542, 0.7224, 0.8208], ["O", 0.3085, 0.2969, 0.8707], ["O", 0.0348, 0.1956, 0.6884], ["O", 0.2465, 0.5106, 0.6351], ["O", 0.6916, 0.2052, 0.5376], ["O", 0.1566, 0.4943, 0.4482], ["O", 0.3771, 0.606, 0.8709], ["O", 0.3698, 0.4242, 0.5732], ["Lu", 0.1712, 0.2569, 0.8037], ["Lu", 0.4849, 0.9893, 0.8659], ["O", 0.0171, 0.2839, 0.5931], ["O", 0.6438, 0.5565, 0.4089], ["Sc", 0.7831, 0.5753, 0.7625], ["O", 0.6372, 0.6246, 0.894], ["Sc", 0.9911, 0.8899, 0.7844], ["O", 0.325, 0.8517, 0.3368], ["Sc", 0.4801, 0.8957, 0.3873], ["O", 0.4652, 0.831, 0.7324], ["O", 0.1501, 0.6925, 0.6402], ["Sc", 0.1649, 0.9993, 0.5762], ["Sc", 0.0132, 0.8808, 0.2969], ["Sc", 0.8006, 0.9307, 0.3784], ["O", 0.3465, 0.1451, 0.54], ["O", 0.8146, 0.809, 0.3271], ["O", 0.1333, 0.9472, 0.7181], ["O", 0.9186, 0.3926, 0.6656], ["O", 0.3429, 0.4694, 0.7905], ["O", 0.8387, 0.9605, 0.7911], ["O", 0.5684, 0.4194, 0.4998], ["O", 0.5816, 0.4351, 0.7973], ["O", 0.4537, 0.809, 0.6276], ["O", 0.9933, 0.0866, 0.3931], ["O", 0.527, 0.7656, 0.5113], ["Sc", 0.0003, 0.4549, 0.7398], ["Sc", 0.4433, 0.5239, 0.3838], ["O", 0.7799, 0.3737, 0.7541], ["O", 0.6375, 0.3722, 0.6055], ["O", 0.7251, 0.0592, 0.7168], ["O", 0.8224, 0.6649, 0.5227], ["Sc", 0.5776, 0.2436, 0.7877], ["O", 0.3028, 0.2343, 0.7521], ["O", 0.5008, 0.6176, 0.6882], ["Lu", 0.6733, 0.8248, 0.7206], ["O", 0.6541, 0.3047, 0.3621], ["Sc", 0.7223, 0.7967, 0.844], ["O", 0.6644, 0.4953, 0.6966], ["O", 0.1048, 0.0421, 0.8322], ["O", 0.9586, 0.4606, 0.5338], ["O", 0.6867, 0.021, 0.3639], ["Sc", 0.3349, 0.667, 0.6848], ["O", 0.1552, 0.2179, 0.471], ["O", 0.9901, 0.6675, 0.4311], ["O", 0.1484, 0.9483, 0.4421], ["Sc", 0.8622, 0.1686, 0.6535], ["O", 0.2099, 0.5829, 0.7442], ["O", 0.002, 0.9541, 0.5316], ["O", 0.9823, 0.704, 0.33], ["O", 0.5698, 0.527, 0.3183], ["Lu", 0.6369, 0.6516, 0.4841], ["O", 0.4101, 0.5102, 0.4626], ["Sc", 0.5248, 0.9981, 0.6828], ["Sc", 0.4298, 0.6396, 0.5797], ["O", 0.4103, 0.1085, 0.8244], ["O", 0.1721, 0.9896, 0.3433], ["Sc", 0.3355, 0.6573, 0.4695], ["O", 0.5175, 0.1691, 0.715], ["O", 0.3546, 0.0083, 0.9161], ["O", 0.2654, 0.3388, 0.3744], ["Sc", 0.4632, 0.4817, 0.8521], ["Sc", 0.952, 0.047, 0.4763], ["Sc", 0.5207, 0.1537, 0.5824], ["Sc", 0.3169, 0.1317, 0.6932], ["O", 0.6364, 0.903, 0.8836], ["H", 0.5986, 0.2673, 0.3321], ["H", 0.5471, 0.5319, 0.2837], ["H", 0.0758, 0.936, 0.1935], ["H", 0.3265, 0.8925, 0.3047], ["H", 0.416, 0.6683, 0.8994], ["H", 0.6676, 0.9258, 0.9182], ["H", 0.7033, 0.6003, 0.9079], ["H", 0.2468, 0.7524, 0.8581]]}, "structure_after_r2scan": {"lattice_angstrom": [[10.97, 0.0, 0.0], [-5.485, 9.5, 0.0], [0.0, 0.0, 26.499]], "sites_fractional": [["W", 0.1997, 0.7037, 0.0604], ["S", 0.8662, 0.3708, 0.0009], ["S", 0.8666, 0.3707, 0.1195], ["W", 0.3669, 0.037, 0.0598], ["S", 0.0334, 0.7037, 0.0008], ["S", 0.033, 0.7046, 0.1193], ["W", 0.1995, 0.2045, 0.0599], ["S", 0.8657, 0.8701, 0.0002], ["S", 0.8659, 0.8705, 0.1189], ["W", 0.3663, 0.5372, 0.0602], ["S", 0.033, 0.2042, 0.0005], ["S", 0.0327, 0.2034, 0.1192], ["W", 0.5322, 0.8696, 0.0606], ["S", 0.1996, 0.5373, 0.0009], ["S", 0.1994, 0.5368, 0.1194], ["W", 0.5331, 0.3703, 0.0603], ["S", 0.1998, 0.0377, 0.0009], ["S", 0.1999, 0.0376, 0.1185], ["W", 0.6995, 0.7039, 0.0598], ["S", 0.3671, 0.3712, 0.0008], ["S", 0.3661, 0.3704, 0.1193], ["W", 0.8666, 0.0371, 0.0598], ["S", 0.5323, 0.7038, 0.0009], ["S", 0.5332, 0.7033, 0.1195], ["W", 0.6996, 0.2047, 0.0603], ["S", 0.3663, 0.8693, 0.0013], ["S", 0.366, 0.8705, 0.1197], ["W", 0.8668, 0.5374, 0.0603], ["S", 0.5331, 0.2041, 0.001], ["S", 0.5327, 0.2036, 0.1195], ["W", 0.0322, 0.8703, 0.0597], ["S", 0.7002, 0.5366, 0.0012], ["S", 0.6999, 0.5376, 0.1194], ["W", 0.0328, 0.3703, 0.06], ["S", 0.6986, 0.0371, 0.0013], ["S", 0.7002, 0.0375, 0.1192], ["Sc", 0.2909, 0.8142, 0.585], ["O", 0.3474, 0.0003, 0.6314], ["Sc", 0.9661, 0.48, 0.445], ["O", 0.7981, 0.013, 0.5375], ["O", 0.9878, 0.2921, 0.7857], ["O", 0.9411, 0.3556, 0.3837], ["Sc", 0.0276, 0.75, 0.6814], ["O", 0.3784, 0.3303, 0.6653], ["O", 0.6514, 0.1411, 0.6352], ["O", 0.1625, 0.1056, 0.6333], ["Sc", 0.6973, 0.3277, 0.6771], ["Sc", 0.0705, 0.495, 0.5992], ["Sc", 0.8154, 0.8455, 0.5791], ["O", 0.2988, 0.8101, 0.4358], ["Sc", 0.446, 0.4339, 0.7349], ["O", 0.5738, 0.6973, 0.7891], ["Sc", 0.5794, 0.3426, 0.4306], ["Sc", 0.0848, 0.3057, 0.4109], ["Sc", 0.3626, 0.6641, 0.7937], ["Sc", 0.1944, 0.3032, 0.63], ["O", 0.5518, 0.0435, 0.4434], ["Sc", 0.5468, 0.4866, 0.6299], ["Sc", 0.751, 0.2003, 0.4019], ["O", 0.2531, 0.633, 0.5471], ["O", 0.4683, 0.7073, 0.3969], ["O", 0.6572, 0.1382, 0.823], ["O", 0.9703, 0.6252, 0.7404], ["O", 0.8484, 0.7842, 0.7179], ["Sc", 0.984, 0.9859, 0.6754], ["O", 0.7557, 0.3582, 0.4549], ["Sc", 0.2711, 0.0941, 0.8723], ["Sc", 0.7999, 0.1219, 0.784], ["Sc", 0.6098, 0.9782, 0.5073], ["Lu", 0.7441, 0.4356, 0.5346], ["O", 0.4409, 0.9628, 0.5387], ["Sc", 0.7772, 0.6004, 0.3518], ["O", 0.3831, 0.1836, 0.435], ["O", 0.1645, 0.839, 0.5332], ["O", 0.795, 0.8454, 0.4481], ["O", 0.027, 0.8901, 0.2236], ["Sc", 0.3424, 0.3172, 0.5047], ["O", 0.8811, 0.1884, 0.46], ["O", 0.8016, 0.9459, 0.6421], ["Sc", 0.1972, 0.1199, 0.396], ["Sc", 0.9971, 0.7859, 0.4882], ["O", 0.3056, 0.7884, 0.8346], ["Sc", 0.3365, 0.9973, 0.4765], ["O", 0.6237, 0.6627, 0.5833], ["Sc", 0.1408, 0.8046, 0.3818], ["Sc", 0.8774, 0.2367, 0.5325], ["O", 0.9745, 0.837, 0.6217], ["O", 0.843, 0.7149, 0.8199], ["O", 0.3016, 0.2888, 0.8691], ["O", 0.0225, 0.1858, 0.6881], ["O", 0.2363, 0.502, 0.6344], ["O", 0.6821, 0.1966, 0.5371], ["O", 0.1484, 0.4866, 0.4486], ["O", 0.3786, 0.6046, 0.8704], ["O", 0.3598, 0.4169, 0.5724], ["Lu", 0.1608, 0.2495, 0.8022], ["Lu", 0.4768, 0.9826, 0.8646], ["O", 0.0067, 0.2754, 0.5924], ["O", 0.6372, 0.5461, 0.4108], ["Sc", 0.7721, 0.5683, 0.7612], ["O", 0.6332, 0.6158, 0.8923], ["Sc", 0.981, 0.8822, 0.7835], ["O", 0.3233, 0.8541, 0.3361], ["Sc", 0.4751, 0.8882, 0.3865], ["O", 0.4534, 0.8214, 0.7319], ["O", 0.1422, 0.6847, 0.6403], ["Sc", 0.1568, 0.9912, 0.5754], ["Sc", 0.0012, 0.8603, 0.2946], ["Sc", 0.7959, 0.9177, 0.3782], ["O", 0.3367, 0.1368, 0.5384], ["O", 0.811, 0.7908, 0.3298], ["O", 0.1228, 0.9404, 0.7173], ["O", 0.9088, 0.3847, 0.6645], ["O", 0.3323, 0.4619, 0.7899], ["O", 0.8277, 0.9513, 0.7898], ["O", 0.5595, 0.4087, 0.5001], ["O", 0.5713, 0.4271, 0.7961], ["O", 0.4429, 0.8027, 0.6269], ["O", 0.9861, 0.0795, 0.3929], ["O", 0.5197, 0.7598, 0.5101], ["Sc", 0.9882, 0.4459, 0.739], ["Sc", 0.4415, 0.5161, 0.3829], ["O", 0.7681, 0.3646, 0.7525], ["O", 0.6273, 0.3641, 0.6049], ["O", 0.7128, 0.0495, 0.7155], ["O", 0.8154, 0.6567, 0.523], ["Sc", 0.5657, 0.2347, 0.7863], ["O", 0.2945, 0.2283, 0.7511], ["O", 0.4893, 0.6098, 0.6858], ["Lu", 0.6622, 0.8161, 0.7186], ["O", 0.6648, 0.3196, 0.3614], ["Sc", 0.7112, 0.7891, 0.8421], ["O", 0.6518, 0.4867, 0.6956], ["O", 0.094, 0.0351, 0.831], ["O", 0.9506, 0.4534, 0.5332], ["O", 0.6833, 0.0116, 0.3656], ["Sc", 0.3208, 0.6595, 0.6837], ["O", 0.1472, 0.2101, 0.4702], ["O", 0.9741, 0.6582, 0.4278], ["O", 0.1417, 0.9399, 0.4398], ["Sc", 0.8503, 0.1583, 0.6523], ["O", 0.1983, 0.5744, 0.7434], ["O", 0.9944, 0.9476, 0.5307], ["O", 0.9802, 0.6885, 0.3275], ["O", 0.5707, 0.5137, 0.3198], ["Lu", 0.6295, 0.6435, 0.4843], ["O", 0.4033, 0.5025, 0.4617], ["Sc", 0.5132, 0.9895, 0.6817], ["Sc", 0.4217, 0.6345, 0.5796], ["O", 0.3956, 0.091, 0.8202], ["O", 0.1569, 0.9759, 0.3412], ["Sc", 0.3286, 0.649, 0.4684], ["O", 0.5069, 0.1616, 0.7132], ["O", 0.3639, 0.0217, 0.9163], ["O", 0.2601, 0.3315, 0.3742], ["Sc", 0.456, 0.474, 0.8507], ["Sc", 0.9449, 0.0416, 0.4755], ["Sc", 0.5097, 0.1455, 0.581], ["Sc", 0.3059, 0.1242, 0.6921], ["O", 0.6273, 0.8963, 0.8832], ["H", 0.6087, 0.2892, 0.3312], ["H", 0.5514, 0.5237, 0.2851], ["H", 0.0899, 0.9416, 0.1967], ["H", 0.3236, 0.8978, 0.3047], ["H", 0.4291, 0.6752, 0.8958], ["H", 0.6671, 0.9286, 0.9164], ["H", 0.706, 0.592, 0.897], ["H", 0.245, 0.7331, 0.862]]}, "definitions": "The barrier for holes is the channel's valence edge less the insulator's, and that for electrons is the insulator's conduction edge less the channel's. By our own rule, the glass's valence edge passes over one filled level for every 20 anions, which in oxides usually puts it 0.2 to 0.7 eV under the highest, and with nitrogen can put it further. Its conduction edge passes over up to as many empty levels that are spread over fewer than ten atoms.", "run_times": ["r²SCAN and HSE06 on the channel in our DFT code, 2 runs (3 to 12 atoms): 22 to 28 s each on 16 vCPUs (AMD EPYC, Intel Xeon).", "melt, quench and vibrations of the glass with PET-MAD, 6 runs (105 atoms): 1,965 to 2,564 s each on 4 vCPUs (AMD EPYC).", "r²SCAN relaxation of the glass in our DFT code, 6 runs (105 atoms): 115 to 315 s each on 16 vCPUs (AMD EPYC).", "levels of the glass in our DFT code, once with HSE06 and twice with dielectric-dependent PBE0, 6 runs (105 atoms): 266 to 938 s each on 16 vCPUs (AMD EPYC, Intel Xeon).", "melt and quench of the film with PET-MAD, 16 runs (132 atoms): 1,989 to 4,510 s each on 4 vCPUs (AMD EPYC).", "relaxation of the sheet on the film with PET-MAD and D3, 16 runs (168 atoms): 335 to 875 s each on 4 vCPUs (AMD EPYC, Intel Xeon).", "r²SCAN+rVV10 relaxation of the stack in our DFT code, 16 runs (168 atoms): 76 to 1,269 s each on 16 vCPUs (AMD EPYC, Intel Xeon)."]}